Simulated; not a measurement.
{"formula": "Mg2Ag2Ga", "space_group": "Cmc2_1", "property": "relaxed structure and formation energy", "method": {"name": "r²SCAN", "program": "dft", "known_error": "On alloys and other crystals with few anions or none in our tests, it missed measured formation enthalpies by 0.05 eV per atom and volumes by 1.5% on average. Its competing phases and elements may have used any of our builds. Put on one zero, their energies agreed within 0.13 meV per atom in nine of ten, but about one magnetic run in fifty ended in another state."}, "notes": ["The hull is built from a list of measured and predicted phases of these elements, in the same method. Most of those were relaxed by a learned potential and then loosely by DFT, which in a few left the potential's cell as it was.", "In our tests the cohesive energies of 22 transition metals missed by 0.4 eV per atom on average, and a compound carries its elements' errors in proportion.", "The states at the Fermi level are averaged over about 0.1 eV.", "A label such as Mg1 counts that element's sites, in the structure's order.", "The formation energy is relative to hcp Mg, fcc Ag and α-Ga.", "Our list of phases has no other structure of this formula, so none was compared."], "structure": {"cell": {"a": 4.344, "b": 14.82, "c": 5.657}, "sites": [["Mg", "4a", 0, 0.017, 0], ["Mg", "4a", 0, 0.218, 0.0337], ["Ag", "4a", 0, 0.1649, 0.5435], ["Ag", "4a", 0, 0.3919, 0.7486], ["Ga", "4a", 0, 0.3967, 0.267]], "relaxed_in": "r²SCAN", "before_relaxation": {"source": "a calculated one from the Alexandria database", "space_group": "Cmc2_1", "cell": {"a": 4.348, "b": 14.887, "c": 5.782}, "sites": [["Mg", "4a", 0, 0.0123, 0], ["Mg", "4a", 0, 0.2151, 0.0375], ["Ag", "4a", 0, 0.1699, 0.5501], ["Ag", "4a", 0, 0.3915, 0.7494], ["Ga", "4a", 0, 0.4003, 0.2672]]}}, "values": {"formation_energy_eV_per_atom": -0.108, "energy_above_hull_meV_per_atom": 70, "cohesive_energy_eV_per_atom": 2.51, "band_gap_eV": 0.0, "states_at_fermi_level_per_eV_per_atom": 0.24, "unenhanced_sommerfeld_coefficient_mJ_per_K2_per_mol_of_atoms": 0.56, "density_g_per_cm3": 6.09, "volume_Å3_per_atom": 18.21, "magnetic_order": "none", "dimensions_of_bonding": 3, "is_polar": true, "nearest_neighbours_Å": {"Ag–Ga": 2.67, "Mg–Ag": 2.71}, "neighbours": {"Mg1": "5 Ag (1 at 2.71, 2 at 2.92 and 2 at 3.19 Å), 4 Ga (2 at 2.84 and 2 at 3.19 Å) and 3 Mg (2 at 2.87 and 1 at 2.99 Å)", "Mg2": "7 Ag at 2.78 to 3.04 Å, 3 Ga (1 at 2.96 and 2 at 3.14 Å) and 1 Mg at 2.99 Å", "Ag1": "2 Ga at 2.67 Å, 5 Mg at 2.71 to 2.99 Å and 2 Ag at 2.86 Å", "Ag2": "3 Ga (1 at 2.73, 1 at 2.93 and 1 at 3.13 Å), 2 Ag at 2.86 Å and 7 Mg at 2.92 to 3.19 Å", "Ga": "5 Ag at 2.67 to 3.13 Å and 7 Mg at 2.84 to 3.19 Å"}, "lowest_mixture_of_other_formulas": [{"formula": "MgAgGa", "space_group": "P-62m", "share_of_atoms": 0.6, "formation_energy_eV_per_atom": -0.156, "structure_is_by_analogy": true}, {"formula": "MgAg", "space_group": "Pm-3m", "share_of_atoms": 0.4, "formation_energy_eV_per_atom": -0.211, "structure_is_from": "the Materials Project"}], "energy_above_that_mixture_meV_per_atom": 70}, "notes_on_the_results": {"notes": ["DFT reaches this structure both by itself and after a learned potential has taken the relaxation's first steps. No distortion of lower symmetry was looked for, except any that an order of spins or orbitals brings, so the crystal may be unstable against one.", "No lower state came from starting with parallel spins."]}, "run_times": {"relaxation_and_ground_state": ["The learned potential PET-MAD, first guess at the structure, which DFT may not use (10 atoms): 10 s on 4 vCPUs (AMD EPYC).", "r²SCAN single point, 6 runs (10 atoms): from 6 s (200 k-points, light settings) to 58 s (480 k-points) on 4 vCPUs, summing to 2.0 min.", "r²SCAN relaxation, 3 runs (10 atoms): from 8 s (216 k-points, 5 steps) to 19 s (480 k-points, 6 steps) on 16 vCPUs (AMD EPYC), summing to 36 s.", "r²SCAN relaxation (10 atoms, 72 k-points, 4 steps): 25 s on 4 vCPUs (Intel Xeon).", "r²SCAN single point with band energies (10 atoms, 240 k-points, bands at 238 k-points): 10 s on 16 vCPUs (AMD EPYC).", "Together these used 23 vCPU-minutes."]}}